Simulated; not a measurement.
{"formula": "MgSe", "space_group": "Fm-3m", "property": "surface energy and band edges", "of": {"face": "(1 0 0)", "termination": "MgSe, with MgSe at 2.74 Å beneath it as cut"}, "method": {"name": "r²SCAN on a slab, with HSE06 for the band edges that are marked so", "program": "dft", "known_error": "In our tests on ten faces, ionisation energies were on average 0.4 eV off in HSE06 and 0.8 in r²SCAN, and up to 1.1 and 1.7 too low (MgO), and seven faces' affinities 0.3 and 0.4 eV off on average, and up to 0.9 and 1.2; the surface energy is untested."}, "notes": ["The cut breaks 13.4 Mg–Se (2.74 Å) bonds per nm², for the two new faces together.", "The slab is bare and stoichiometric. A learned potential (PET-OMat) chose its cut and starting positions, from which r²SCAN relaxed it, with its middle held. A reconstruction may have been missed.", "The remaining notes are on the crystal's structure and ground state.", "A real form can lie above another if it is made at high pressure or temperature. DFT can also misrank two forms, as r²SCAN puts rutile above anatase, and hcp Co above bcc.", "The gap in r²SCAN is typically 20 to 30% too narrow, by our tests."], "values": {"surface_energy_J_per_m2": 0.4, "ionisation_energy_eV": 5.43, "electron_affinity_eV": 2.95, "ionisation_energy_hse06_eV": 5.69, "electron_affinity_hse06_eV": 3.03, "gap_at_face_eV": 2.47, "tensile_surface_stress_averaged_over_directions_N_per_m": 1.4, "outer_atoms_move_out_from_slab_middle_A": {"Mg": -0.16, "Se": 0.09}}, "structure": {"cell": {"a": 5.473}, "sites": [["Mg", "4a", 0, 0, 0], ["Se", "4b", 0.5, 0.5, 0.5]], "relaxed_in": "r²SCAN", "starting_structure": "a measured one from the Crystallography Open Database", "slab": {"atoms": 16, "thickness_A": 21.9, "surface_cell": {"a": 3.87, "b": 3.87, "gamma": 90.0}}}, "ground_state": {"method": "r²SCAN", "program": "dft", "energy_above_hull_meV_per_atom": 11, "magnetic_order": "none"}, "notes_on_the_results": {"notes": ["The remaining notes are on the crystal's structure and ground state.", "The crystal lies 11 meV per atom above another structure of this formula, one from the Materials Project in space group P6_3mc."]}, "run_times": {"this_property": ["The learned potential PET-OMat, first guess at the structure, which DFT may not use (2 atoms): 8 s on 4 vCPUs (Intel Xeon).", "The learned potential PET-OMat, screening and relaxations of candidate slabs, 3 runs (at most 128 atoms): from 32 s (1 face) to 50 s (7 faces) on 16 vCPUs (AMD EPYC), summing to 1.9 min.", "r²SCAN relaxation in a fixed cell, 2 runs (25 k-points, cell with vacuum, 4 steps): 21 s (12 atoms) and 35 s (16 atoms) on 4 vCPUs (AMD EPYC).", "r²SCAN relaxation in a fixed cell, 8 runs (cell with vacuum): from 32 s (26 atoms, 9 k-points, 3 steps) to 3.4 min (72 atoms, 6 k-points, 4 steps) on 16 vCPUs (AMD EPYC), summing to 13 min.", "r²SCAN single point, 12 runs: from 2 s (2 atoms, 324 k-points) to 61 s (52 atoms, 3 k-points, cell with vacuum) on 4 vCPUs (AMD EPYC), summing to 4.7 min.", "r²SCAN single point, 7 runs (cell with vacuum): from 21 s (36 atoms, 16 k-points) to 98 s (72 atoms, 8 k-points) on 16 vCPUs (AMD EPYC), summing to 5.1 min.", "r²SCAN single point with band energies, 2 runs: 2 s (2 atoms, 6×6×6 k-mesh, bands at 1 k-point) and 30 s (16 atoms, 36 k-points, bands at 23 k-points, cell with vacuum) on 4 vCPUs (AMD EPYC).", "r²SCAN single point with band energies, 4 runs (cell with vacuum): from 58 s (36 atoms, 16 k-points, bands at 26 k-points) to 4.6 min (72 atoms, 8 k-points, bands at 18 k-points) on 16 vCPUs (AMD EPYC), summing to 8.3 min.", "HSE06 single point with band energies (2 atoms, 6×6×6 k-mesh, bands at 1 k-point): 7 s on 16 vCPUs (Intel Xeon).", "HSE06 single point, 5 runs (cell with vacuum): from 28 s (12 atoms, 16 k-points) to 40 min (52 atoms, 3 k-points) on 16 vCPUs (AMD EPYC), summing to 68 min.", "Together these used 26 vCPU-hours.", "These runs were for 5 cuts of its faces together."]}}